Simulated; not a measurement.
{"formula": "GaGeBr3", "space_group": "Cmcm", "property": "refractive index and optical absorption", "method": {"name": "r²SCAN+rVV10 by independent particles, moved to HSE06's gap, without excitons, local fields, phonons or spin–orbit coupling", "program": "dft", "known_error": "In our tests on 54 crystals with direct gaps over 1.2 eV, it missed the refractive index measured below the gap by 3% on average, while Abbe numbers were about a quarter too high, and absorption near the edge was often only half the measured."}, "notes": ["The onsets share the error of HSE06's gap. In our tests on 31 oxides and halides of Zn, Cd, Ga, In, Ge, Sn or Sb, HSE06's gap was nearly always narrower than the measured one, by 0.55 eV on average.", "If this is a halide perovskite, its gap with the coupling is far too narrow: in our tests by 0.5 eV with germanium, and in static cubic cells by 1.1 to 2.1 with tin and 1.5 with lead.", "Coordinates of k are in the reciprocal axes of the conventional cell.", "The remaining notes are on the crystal's structure and ground state.", "The gap of a halide in r²SCAN+rVV10 is typically 25 to 35% too narrow, by our tests."], "structure": {"cell": {"a": 4.054, "b": 13.206, "c": 10.425}, "sites": [["Ga", "4c", 0, 0.2543, 0.25], ["Ge", "4a", 0, 0, 0], ["Br", "4c", 0, 0.9259, 0.25], ["Br", "8f", 0, 0.3609, 0.558]], "relaxed_in": "r²SCAN+rVV10", "starting_structure": "a guess, made by putting other elements into a structure that a learned potential had relaxed, and scaling its cell"}, "values": {"refractive_index_at_long_wavelengths": 2.57, "electronic_permittivity": 6.63, "refractive_index_at_589_nm": 2.82, "refractive_index_at_589_nm_by_polarisation": {"along a": 2.88, "along b": 2.75, "along c": 2.84}, "birefringence_at_long_wavelengths": 0.099, "birefringence_at_589_nm": 0.134, "abbe_number": null, "onset_of_direct_absorption_at_1_per_μm_eV": 2.82, "onset_above_band_gap_eV": 0.37, "onset_of_direct_absorption_at_10_per_μm_eV": 3.13, "direct_absorption_at_589_nm_per_μm": 0, "efficiency_of_an_ideal_solar_cell_0.5_μm_thick_by_direct_absorption_percent": 6.4}, "ground_state": {"method": "r²SCAN+rVV10", "program": "dft", "energy_above_hull_meV_per_atom": 199, "magnetic_order": "none"}, "notes_on_the_results": {"notes": ["Every transition is moved up by 0.43 eV, which makes the least direct gap 2.67 eV, as in HSE06. The band gap in HSE06 is 2.44 eV, and without phonons nothing is absorbed between the two.", "The transition across r²SCAN+rVV10's least direct gap, at the zone-boundary point k = (0, 1, 0), is allowed: its Kane energy 2|p|²/m is 1.29 eV, as a mean over polarisations (0.00 along a, 2.3 along b and 1.5 along c). That is summed over the 2 transitions within about 0.03 eV of the lowest.", "Some polarisation reaches 1 per μm at 2.74 eV, and at 2.94 eV all of them do, a spread of 0.20 eV. By axis, it is first reached at 2.94 eV along a, 2.75 eV along b and 2.74 eV along c.", "Up to 10 eV, the mean ε₂, smoothed by 0.1 eV, has a peak of 11 at 5.1 eV.", "The mean index rises by 0.2563 from 656 to 486 nm, for an Abbe number of 7.1, which doesn't count, since the crystal absorbs at or near those wavelengths.", "Sunlight (AM1.5G) offers 6.9 mA/cm² above the band gap of 2.44 eV, of which a film 500 nm thick on a mirror, with no reflection at its front, absorbs 3.3 by direct transitions. With only the radiative loss of a perfect absorber with that gap, a film's efficiency would be 6.4%."]}, "run_times": {"this_property": ["HSE06 single point with band energies (10 atoms, 48 k-points, bands at 4 k-points): 24 s on 16 vCPUs (Intel Xeon).", "r²SCAN+rVV10 single point with independent-particle optics (10 atoms, 80 k-points, 40-point k-mesh for the optics, 98 bands, k·p interpolation between the k-points): 78 s on 4 vCPUs (Intel Xeon).", "r²SCAN+rVV10 single point with independent-particle optics (10 atoms, 80 k-points, 1 k-point for the optics, 19 empty bands): 31 s on 4 vCPUs (Intel Xeon).", "Together these used 14 vCPU-minutes."]}}